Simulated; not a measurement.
{"property": "XPS core-level shifts at a defect", "host": "zinc-blende GaP", "formula": "GaP", "space_group": "F-43m", "defect": "Mg on a site of Ga next to O on a site of P", "symbol": "Mg_Ga–O_P(-2)", "charge": -2, "series": ["Core-level shifts of O in zinc-blende GaP", "Core-level shifts of Mg in zinc-blende GaP", "Core-level shifts of the host's atoms around a guest on a site of Ga next to O on a site of P in zinc-blende GaP"], "method": "Every value is calculated by DFT, and not measured, in the plane-wave PAW program VASP 6.6.1. The cell has 216 sites, on a lattice from r²SCAN in our DFT code, with one mean-value k-point, a cutoff of 410 eV, a finer grid for the density than usual and the PAW files Ga_GW, Mg_GW, O and P_GW. The start is the lowest state of this charge in an earlier search of many sites, shapes and spins, in r²SCAN and HSE06. Its relaxation is in the meta-GGA r²SCAN, as a closed shell. That state's bonds, charges and core levels are used to choose at most three atoms, within 5.5 Å of the defect. On that structure, r²SCAN, the screened hybrid HSE06 and the GGA PBEsol give each one's binding energy as the difference of two total energies (ΔSCF), without and with a whole core hole. Its electron leaves the cell, the valence electrons relax, and the atoms and the other core electrons are held. The hole has no spin, and there is no spin–orbit coupling. Such an energy holds a constant of the PAW file, so only its shift is given, from a reference in the same supercell. Our own code aligns each cell with the perfect one by its far atoms' core levels, and takes out the potential of a charged defect's images, as Kumagai and Oba's point charges (Phys. Rev. B 89, 195205) in the crystal's calculated static permittivity. Bader charges are from critic2, with the smooth valence density summed in the whole density's basins, so they can differ from all-electron ones. The warm-ups start from neutral atoms' density, which in a charged cell draws a harmless warning from VASP's mixer (BRMIX).", "definitions": "A positive shift is to a higher binding energy. It's that between two peaks of one sample, with one Fermi level, in the limit of few defects. A defect that moves the Fermi level also moves all the peaks together, which isn't counted. A charged defect's own potential is counted, with no screening by free carriers or by a nearby defect of the other sign. The initial-state part is from the Kohn–Sham core level in the ground state, and the screening part is the rest, which is negative where the electrons screen the hole better than at the reference. The final state is the one that an SCF with a closed shell reached, and there are no satellites, widths or intensities. Few atoms lie beside a dilute defect, so a shift doesn't show that its peak could be seen. A small v is a vacancy.", "lab_check": "This method missed its lab check, whose mark was a mean miss of 25%. On 36 shifts of a host's atom with one or two known bonds changed, r²SCAN's mean miss was 0.63 eV, or 56% of the measured shifts' mean size (59% in HSE06 and 52% in PBEsol). Of the 34 that were measured at 0.3 eV or more, it gave 33 the right sign and 1 almost no shift, but it gave the smaller shift of Si–H in silicon the wrong sign. All are lines of O, C, Si, Ge or As, so no metal's line was checked, and none was measured at a lone defect in a bulk crystal. They are of the same bond at a surface, at an interface or in a film, where its strain, screening and charge differ. Our shift was too large in 13 of the 14 where our defect was charged (mostly O–H), and too small in 15 of the 22 where it was neutral. On 6 shifts between two forms of a guest, mostly in heavily doped or implanted samples, r²SCAN's mean miss was 2.55 eV (89%), with every sign right. Most of that miss is from two shifts in SiO₂ between forms of opposite charge, which it made about 2.5 times too large.", "known_error": "In our tests in r²SCAN, a cell about twice as large moved 35 shifts at 16 charged defects by a mean 0.02 eV (1.5% of their mean size) and at most 0.08, and 12 shifts at 6 neutral ones by a mean 0.04 eV (6%) and at most 0.15, at a deep defect in silicon. A cutoff of 600 eV with harder PAW files for the light elements moved 20 shifts by a mean 0.01 eV (0.7%). Like atoms' core levels in the perfect cells differ by up to 0.04 eV, and mostly by under 0.01, so a shift of under 0.1 eV means little. Searching 61 defects again, with three times the random moves, found a lower state at 7 of their 183 stable charges (4%).", "notes": ["With one k-point, atoms that should be alike beside a deep defect in silicon can differ in their places and shifts, and the most shifted of them is the one given. This host has shown the same error.", "In our test on one pair of gas molecules, the frozen core of this PAW file for Mg made the Mg 2p shift 13% larger than all-electron ΔSCF's in PySCF.", "In our tests on a few gas molecules, the frozen core of this PAW file for P made P 2p shifts about 8% larger than all-electron ΔSCF's in PySCF."], "lines": [{"line": "O 1s", "atom": "O1", "which": "the defect's own O", "neighbours_in_r²SCAN": "2 Ga at 1.90 Å and 1 Mg at 1.98 Å", "Bader_charge_in_r²SCAN_e": -1.29, "against": "the line of O_P(+1) in the same crystal", "shift_eV": {"r²SCAN": -1.72, "HSE06": -1.78, "PBEsol": -1.59}, "agreement_between_methods": "The three methods agree on the sign. They span 0.19 eV, or 11% of their mean size.", "parts_in_r²SCAN_eV": {"initial_state": -2.07, "screening": 0.35}, "alignment_and_images_included_in_r²SCAN_eV": -0.62, "reference_sites_in_r²SCAN": [{"neighbours": "3 Ga at 2.02 to 2.03 Å", "Bader_charge_e": -1.18}]}, {"line": "Mg 2p", "atom": "Mg2", "which": "the defect's own Mg", "neighbours_in_r²SCAN": "1 O at 1.98 Å, 3 P at 2.58 to 2.63 Å and 1 Ga at 2.88 Å", "Bader_charge_in_r²SCAN_e": 1.59, "against": "the line of Mg_Ga(-1) in the same crystal", "shift_eV": {"r²SCAN": 0.24, "HSE06": 0.23, "PBEsol": 0.23}, "agreement_between_methods": "The three methods agree on the sign. They span 0.01 eV, or 4% of their mean size.", "parts_in_r²SCAN_eV": {"initial_state": 0.14, "screening": 0.1}, "alignment_and_images_included_in_r²SCAN_eV": -0.23, "reference_sites_in_r²SCAN": [{"neighbours": "4 P at 2.46 Å", "Bader_charge_e": 1.55}]}, {"line": "P 2p", "atom": "P5", "which": "the P whose bonds the defect changes most, or one of several such, which is on or near a site of its own, 2.6 Å from the nearest part of the defect", "neighbours_in_r²SCAN": "3 Ga at 2.32 to 2.34 Å and 1 Mg at 2.58 Å", "Bader_charge_in_r²SCAN_e": -0.99, "against": "the line of P in the perfect crystal", "shift_eV": {"r²SCAN": -1.07, "HSE06": -1.09, "PBEsol": -1.0}, "agreement_between_methods": "The three methods agree on the sign. They span 0.09 eV, or 9% of their mean size.", "parts_in_r²SCAN_eV": {"initial_state": -1.12, "screening": 0.05}, "alignment_and_images_included_in_r²SCAN_eV": -0.44, "reference_sites_in_r²SCAN": [{"neighbours": "4 Ga at 2.36 Å", "Bader_charge_e": -0.8}]}], "structure_in_r²SCAN": {"shape": "One O lies 0.94 Å from a 4-fold site of P, with 2 Ga at 1.90 Å and 1 Mg at 1.98 Å. One Mg lies 0.71 Å from a 4-fold site of Ga, with 1 O at 1.98 Å, 3 P at 2.58 to 2.63 Å and 3 Ga at 2.88 to 3.26 Å. Those two atoms are 1.98 Å apart.", "largest_force_eV_per_Å": 0.03, "triplet_above_the_closed_shell_at_this_structure_and_k_point_eV": 1.25, "nearest_and_most_shifted_atoms": {"columns": "atom, x, y and z (Å from the defect's middle), Bader charge (e), and initial-state shift (eV; Ga 2p, Mg 2p, O 1s and P 2p) from its own site in the perfect crystal, or for one of the defect's own atoms from its reference. The initial-state shifts of Ga are rough here, with the d shell frozen, which has moved them by up to 0.6 eV, or more than their size", "rows": ["O1 -0.294 0.901 -0.294 -1.29 -2.07", "Mg2 0.294 -0.900 0.294 +1.59 +0.14", "Ga3 -1.815 1.556 0.646 +1.03 -0.40", "Ga4 0.647 1.557 -1.815 +1.03 -0.40", "P5 2.008 -2.583 -0.649 -0.99 -1.12", "P6 -0.649 -2.583 2.009 -0.99 -1.12", "P7 2.019 0.084 2.020 -0.94 -1.11", "Ga8 -1.732 -1.243 -1.729 +0.26 -1.34", "P9 -0.600 2.888 2.144 -0.80 -0.57", "P10 2.144 2.889 -0.599 -0.80 -0.57", "P11 -0.659 2.813 -3.330 -0.81 -0.39", "P12 -3.331 2.813 -0.659 -0.81 -0.39", "Ga13 0.753 4.221 0.754 +0.79 -0.47", "P14 1.978 0.113 -3.247 -0.82 -0.39", "P15 -3.248 0.113 1.978 -0.82 -0.39", "Ga16 3.409 -1.296 -1.979 +0.78 -0.61", "Ga17 0.742 -3.979 -2.031 +0.78 -0.72", "Ga18 -2.032 -3.979 0.743 +0.78 -0.72", "P19 -0.685 -2.684 -3.381 -0.81 -0.85", "P20 -3.382 -2.684 -0.684 -0.81 -0.85"]}, "references": {"Mg_Ga(-1)": "One Mg lies on a 4-fold site of Ga, with 4 P at 2.46 Å.", "O_P(+1)": "One O lies 0.39 Å from a 4-fold site of P, with 3 Ga at 2.02 to 2.03 Å."}, "primitive_cell_Å": ["2.7260 -2.7260 0.0000", "-2.7260 0.0000 -2.7260", "2.7260 2.7260 0.0000"], "supercell_matrix": [[-3, -6, -3], [-3, 0, 3], [-3, 0, -3]], "nearest_image_Å": 16.4}, "run_times": ["r²SCAN relaxation in VASP, with core levels and a triplet's single point, 3 runs (216 atoms): 1,134 to 1,834 s each on 16 vCPUs (AMD EPYC).", "r²SCAN relaxation of the perfect cell in VASP, with core levels (216 atoms): 505 s on 16 vCPUs (AMD EPYC).", "r²SCAN single point in VASP, and its Bader charges in critic2, 4 runs (216 atoms): 801 to 1,054 s each on 16 vCPUs (AMD EPYC).", "r²SCAN single points without a core hole and with each, in VASP, from a semilocal warm-up, 4 runs (216 atoms): 912 to 2,548 s each on 16 vCPUs (AMD EPYC, Intel Xeon).", "HSE06 single point without a core hole, in VASP, from a semilocal warm-up, 4 runs (216 atoms): 2,001 to 2,350 s each on 16 vCPUs (AMD EPYC, Intel Xeon).", "HSE06 single point with a core hole, in VASP, from a semilocal warm-up, 6 runs (216 atoms): 1,844 to 2,580 s each on 16 vCPUs (AMD EPYC, Intel Xeon).", "PBEsol single points without a core hole and with each, in VASP, from a semilocal warm-up, 4 runs (216 atoms): 450 to 1,050 s each on 16 vCPUs (AMD EPYC, Intel Xeon).", "PBEsol single point without a core hole, in VASP, from a semilocal warm-up (216 atoms): 176 s on 16 vCPUs (Intel Xeon)."]}